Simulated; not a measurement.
{"formula": "Rb2CO3", "space_group": "P2_1/c", "property": "relaxed structure and ground state", "method": {"name": "r²SCAN+D4", "program": "dft", "in_general": "The crystal is relaxed with density functional theory in a plane-wave PAW code, using r²SCAN+D4, with spin. That is r²SCAN, a meta-GGA functional, with the D4 correction for dispersion forces. DFT starts from a learned potential's guess (PET-MAD or PET-OMat) where that lies near the starting structure, and from the starting structure too where the guess goes far. A few collinear magnetic orders are tried wherever a moment survives, and the relaxation keeps the starting symmetry unless such an order lowers it. All this is at 0 K, for perfectly ordered crystals, without zero-point energy, spin–orbit coupling or a Hubbard U. D4 adds an attraction between pairs of atoms, whose strength goes by their elements, their numbers of neighbours and their estimated charges, and a term for triples. For many elements the pairs' strength can change abruptly with the number of neighbours, which put steps of up to 40 meV per atom in the energies of their measured crystals as we scaled the cells. Such steps turned up with Be, Na, Mg, K, Ca, Cr, Mn, Fe, Co, Ni, Rb, Sr, Tc, Ru, Pd, In, Sn, Cs, Ba, Eu, Re, Os, Tl and Pb, though seldom with some of them. Smaller ones, of up to about 7 meV per atom, also turned up with some of the other elements, most often Mo and W."}, "notes": ["The dispersion term of r²SCAN+D4 can change abruptly with an atom's number of neighbours. As we scaled measured crystals' cells, this put steps of up to 11 meV per atom in the energies of some with Rb. We didn't check this crystal or its elements' references for such a step. One could make its cell and energy wrong."], "values": {"volume_Å3_per_atom": 17.65, "density_g_per_cm3": 3.62, "formation_energy_eV_per_atom": -1.901, "band_gap_eV": 4.27, "least_direct_gap_eV": 4.27, "magnetic_order": "none"}, "structure": {"cell": {"a": 5.856, "b": 10.068, "c": 7.273, "beta": 98.84}, "sites": [["Rb", "4e", 0.2358, 0.2287, 0.4723], ["Rb", "4e", 0.2595, 0.5822, 0.3032], ["C", "4e", 0.2534, 0.5822, 0.7431], ["O", "4e", 0.0936, 0.6328, 0.8253], ["O", "4e", 0.2368, 0.0391, 0.1836], ["O", "4e", 0.4306, 0.6526, 0.7169]], "relaxed_in": "r²SCAN+D4", "starting_structure": "a measured one from the Crystallography Open Database", "before_relaxation": {"space_group": "P2_1/c", "cell": {"a": 5.875, "b": 10.129, "c": 7.307, "beta": 97.29}, "sites": [["Rb", "4e", 0.2386, 0.2344, 0.4765], ["Rb", "4e", 0.2568, 0.5824, 0.2965], ["C", "4e", 0.2623, 0.5824, 0.7557], ["O", "4e", 0.1015, 0.6343, 0.8344], ["O", "4e", 0.2449, 0.0373, 0.1994], ["O", "4e", 0.4406, 0.6501, 0.7333]]}}, "measured": ["Measured at an unlisted temperature: a = 5.875 Å, b = 10.129 Å, c = 7.307 Å and β = 97.29° (Chemistry - A European Journal 11, 1119, 2005; COD 1536449). The relaxed volume is 1.8% smaller. In the measured cell, the relaxed fractional coordinates put every atom within 0.13 Å of its measured place."], "notes_on_the_results": {"notes": ["Relaxed Rb₂CO₃: space group P2_1/c, 24 atoms in the primitive cell, 17.65 Å³ per atom, 3.62 g/cm³", "Neighbours: Rb1 has 6 O at 2.77 to 3.01 Å [RbO₆ octahedron, angles 81 to 109°]. Rb2 has 9 O (8 at 2.95 to 3.10 and 1 at 3.50 Å) and 4 C at 3.20 to 3.41 Å [1 more C at 4.07 Å]. C has 3 O at 1.29 Å and 1 Rb at 3.20 Å. O1 has 1 C at 1.29 Å and 5 Rb (4 at 2.77 to 3.04 and 1 at 3.50 Å). O2 has 1 C at 1.29 Å and 5 Rb at 2.80 to 3.05 Å. O3 has 1 C at 1.29 Å and 5 Rb at 2.82 to 3.10 Å. The shortest Rb–Rb distance is 3.58 Å.", "DFT ends in this structure both from the starting structure and from a learned potential's guess.", "Formation energy: −1.901 eV per atom, from bcc Rb (space group Im-3m), graphite (space group P6_3/mmc) and O₂ molecules.", "Magnetism: no moments survive from a start with parallel spins.", "Band gap (r²SCAN+D4): 4.27 eV, direct, at Γ. The valence bands are as high at the zone-boundary point k = (0, 0, 0.5), to within 0.01 eV. Here k is in the reciprocal axes of the conventional cell."]}, "run_times": {"this_calculation": ["r²SCAN+D4 single point, 2 runs (24 atoms): 6 s (90 k-points) and 29 s (24 k-points, spin-polarised) on 16 vCPUs.", "r²SCAN+D4 single point (24 atoms, 24 k-points, spin-polarised): 42 s on 4 vCPUs (Intel Xeon).", "r²SCAN+D4 relaxation, 2 runs (24 atoms): 7 s (20 k-points, 5 steps) and 11 s (24 k-points, 7 steps) on 16 vCPUs (AMD EPYC).", "r²SCAN+D4 single point with band energies, 2 runs (24 atoms, 24 k-points): 11 s (bands at 22 k-points) and 25 s (bands at 80 k-points) on 16 vCPUs (Intel Xeon).", "Together these used 27 vCPU-minutes."]}}